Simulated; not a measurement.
{"formula": "Cu2Te", "space_group": "C2/m", "property": "surface energy and work function", "of": {"face": "(0 0 1)", "termination": "Te, with Cu at 0.96 Å beneath it as cut"}, "method": {"name": "r²SCAN+rVV10 on a slab", "program": "dft", "known_error": "In our r²SCAN tests, work functions were 0.2 eV too low on average and up to 0.7 (37 faces of 16 crystals), and five elements' mean surface energies within 21% of measurement; compounds' are untested."}, "notes": ["The surface stress is rough: in our test on one face of a metal, it went from 0.8 to 1.9 N/m with the mesh and the thickness.", "Layers, chains or molecules can stay where the learned potential left them, with forces under the limit, so the outer atoms' moves are unsure.", "The cut breaks no bond between nearest neighbours.", "The slab is bare and stoichiometric. A learned potential (PET-OMat) chose its cut and starting positions, from which r²SCAN+rVV10 relaxed it. A reconstruction may have been missed, and no other thickness was tried.", "The values leave out spin–orbit coupling."], "values": {"surface_energy_J_per_m2": 0.2, "cleavage_energy_meV_per_A2": 25.2, "work_function_eV": 4.41, "tensile_surface_stress_averaged_over_directions_N_per_m": 0.0, "outer_atoms_move_out_from_slab_middle_A": {"Te": 0.0}}, "structure": {"cell": {"a": 7.808, "b": 3.879, "c": 7.524, "beta": 99.45}, "sites": [["Cu", "4i", 0.0217, 0, 0.3367], ["Cu", "4i", 0.3414, 0, 0.4432], ["Te", "4i", 0.305, 0, 0.7923]], "relaxed_in": "r²SCAN+rVV10", "starting_structure": "a calculated one from the Alexandria database", "slab": {"atoms": 12, "thickness_A": 14.8, "surface_cell": {"a": 3.88, "b": 4.36, "gamma": 116.4}}}, "ground_state": {"method": "r²SCAN+rVV10", "program": "dft", "energy_above_hull_meV_per_atom": 12, "magnetic_order": "none"}, "run_times": {"this_property": ["The learned potential PET-OMat, first guess at the structure, which DFT may not use (6 atoms): 7 s on 4 vCPUs (AMD EPYC).", "The learned potential PET-OMat, screening and relaxations of candidate slabs (at most 112 atoms, 16 faces): 2.3 min on 16 vCPUs (AMD EPYC).", "r²SCAN+rVV10 relaxation in a fixed cell (12 atoms, 100 k-points, cell with vacuum, 4 steps): 24 s on 16 vCPUs (Intel Xeon).", "r²SCAN+rVV10 single point, 2 runs: 20 s (12 atoms, 196 k-points, cell with vacuum) and 21 s (6 atoms, 1,764 k-points) on 16 vCPUs (Intel Xeon).", "Together these used 55 vCPU-minutes."]}}